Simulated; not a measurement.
{"step": "CH3OH* → CH2OH* + H*", "covered_by": "PF3*, 3 in the cell, or 3.0 a nm²", "face": "Rh(111)", "about": "Part of a network of reactions for the thermal atomic layer deposition of Rh on itself. The slab was cut from the crystal at rev-vdW-DF2's lattice (a = 3.811 Å), and is 6.6 Å thick, with its lowest 50% of atoms held. In rev-vdW-DF2's tests of this slab with Cl, CO and an adatom, a finer k-mesh than the energies' moved an energy of adsorption by up to 0.01 eV (0.6%), a wider cell (where the site was the same) by 0.04 eV (2.1%), and more held layers by 0.06 eV (3.0%), where the percentages are of those energies' mean size. The clean slab has no moment in rev-vdW-DF2, but r²SCAN+rVV10 has a magnetic state that is 3 meV an atom lower, which isn't used.", "method": "Plane-wave PAW DFT in our DFT code. rev-vdW-DF2 made the structures and vibrations, from starts that learned potentials proposed, and r²SCAN+rVV10, optB88-vdW and RPBE are single points on those structures. optB88-vdW is close kin to rev-vdW-DF2, so their agreement shows little. RPBE has no dispersion, so it binds large fragments too weakly, to the slab and to each other. A star marks what is adsorbed. Energies are electronic, with no zero-point energy unless they say so. PET-MAD ran with D3 dispersion. The slab is Rh64, with its lowest 32 atoms held, in a cell of 1.01 nm² by 25 Å, with a dipole correction. Its k-mesh is 2×2 shifted for structures and 3×3 shifted for energies, which are extrapolated from a Gaussian smearing of 0.2 eV. Each energy had a search for lower electronic states. rev-vdW-DF2's also tested for a magnet, and the other methods have spin only where it found one. In a bond or a structure the slab's atoms are marked (s) and the layer's (l), and z is from the slab's highest atom under the layer alone. Atoms count as bonded within 1.22 times the sum of their covalent radii plus 0.1 Å, and hollows of different stacking aren't told apart. Wavenumbers are with the slab held still, so by the reduced mass the stretch of a bond to one of its atoms is too low, by up to about half where that atom is much the lighter. The layer is held still too, so the stretch of a heavy atom's bond to one of its light atoms can be several times too low. The layer's copies are spectators, and whatever the equation names is added to them. Every structure has that same count, which stay whole on the slab but are arranged anew, and its energy is taken against the layer alone, as its own search arranged it, which needn't be the lowest way. What is added can squeeze the spectators into the rest of a small cell, which can cost more than on a wide face at this coverage. Only a metal atom that is added, bare or in a complex, may bond to spectators, and not if one of its ligands is their like. Any other bond to one counts as another species, and so as another step. Whether such a layer would form, or last at a process's temperature, isn't tested here. Each reactant and product is at its lowest found, in a cell of its own with the whole layer.", "the_layer_alone_in_rev-vdW-DF2": {"copies_by_their_bonds": {"P to 1 Rh": 3}}, "search": "The learned potential PET-MAD began 18 scans and 40 guesses with the bonds half made, tried tops in 64 further arrangements of the spectators, and refined the lowest. DFT tried 3 of its lowest paths, and a lower one may exist. Moves between sites, of the spectators too, are taken to be faster than the step.", "known_errors": ["Against 15 barriers of small molecules on Ru, Rh, Ir and NiAl, derived from measurements (three are those of functionals that match molecular beams, one of them RPBE), the mean absolute error was 0.41 eV (46% of the mean size) in rev-vdW-DF2, 0.50 (55%) in r²SCAN+rVV10, 0.35 (39%) in optB88-vdW and 0.16 (18%) in RPBE. On average rev-vdW-DF2 put the 7 from the gas 0.56 eV (77%) too low, the 5 splittings on the surface 0.29 eV (31%) too low and the 3 recombinations 0.28 eV (22%) too high. In rev-vdW-DF2, 29 differences between them of over 0.2 eV (0.87 on average) were 58% off, and 86% had the right sign. So rev-vdW-DF2 missed our pass mark (0.2 eV and 25%, with differences under 50% off and 85% right in sign). RPBE met it. Trends between faces are barely tested. No measured case had a halogen, a precursor or a large ligand, or was on Mo or a silicide.", "That check is of clean faces. Among spectators only two values were checked, water's binding among O on Ru and CO's barrier to burning among O on Rh (with 0.44 of a layer, against the measured 0.5), and the mean absolute error was 0.18 eV (20% of the mean size) in rev-vdW-DF2, 0.33 (37%) in r²SCAN+rVV10, 0.18 (21%) in optB88-vdW and 0.27 (30%) in RPBE. These are too few for a pass.", "A lower arrangement may exist. A fragment that is no step's reactant has seldom had such a start.", "Of 161 random states and tops on covered faces, a search twice as long from another seed found one lower by over 0.1 eV for 29 (18%), by 1.12 eV at most, and only a higher one for 25. It found one for 1 of the 2 that had none.", "In 14 random cases with no spin in the narrower cells, VASP's r²SCAN+rVV10 gave the saddles' heights over their two ends within 0.008 eV of this program's on average (1.0% of their mean size), and 0.04 eV at worst."], "outcome": "The top is a saddle that was converged on DFT's forces, with a negative curvature along its mode. DFT relaxations from its two sides gave the structures before and after it. Those could stop at 0.05 eV/Å, so either may be a shelf and no true minimum.", "top_above_the_reactants_eV": {"covered": {"rev-vdW-DF2": 0.67, "r²SCAN+rVV10": 0.64, "optB88-vdW": 0.78, "RPBE": 0.87, "range": "0.23 eV, 31% of their mean size (0.14 eV without RPBE)"}, "clean": {"rev-vdW-DF2": 0.68, "r²SCAN+rVV10": 0.65, "optB88-vdW": 0.79, "RPBE": 0.89}}, "top_above_the_free_molecule_eV": {"covered": {"rev-vdW-DF2": -0.11, "r²SCAN+rVV10": -0.31, "optB88-vdW": -0.08, "RPBE": 0.85, "range": "1.16 eV, 344% of their mean size (0.23 eV without RPBE)", "signs": "differ, but only by RPBE's"}, "clean": {"rev-vdW-DF2": 0.02, "r²SCAN+rVV10": -0.18, "optB88-vdW": 0.1, "RPBE": 0.86}}, "top_above_the_products_eV": {"covered": {"rev-vdW-DF2": 0.78, "r²SCAN+rVV10": 0.84, "optB88-vdW": 0.79, "RPBE": 0.73, "range": "0.11 eV, 14% of their mean size (0.06 eV without RPBE)"}, "clean": {"rev-vdW-DF2": 0.81, "r²SCAN+rVV10": 0.86, "optB88-vdW": 0.83, "RPBE": 0.78}}, "reaction_energy_eV": {"covered": {"rev-vdW-DF2": -0.11, "r²SCAN+rVV10": -0.2, "optB88-vdW": -0.01, "RPBE": 0.14, "range": "0.34 eV, 296% of their mean size (0.19 eV without RPBE)", "signs": "differ, but only by RPBE's"}, "clean": {"rev-vdW-DF2": -0.13, "r²SCAN+rVV10": -0.22, "optB88-vdW": -0.04, "RPBE": 0.12}}, "rise_of_the_top_from_the_clean_face_eV": {"rev-vdW-DF2": -0.13, "r²SCAN+rVV10": -0.13, "optB88-vdW": -0.17, "RPBE": -0.02, "range": "0.15 eV, 133% of their mean size (0.04 eV without RPBE)", "signs": "too near zero to tell"}, "rates": {"about": "By transition-state theory, at kT/h over the highest in free energy of the top and the two sides, with no tunnelling, diffusion or count of equivalent paths. Where two fragments meet, a constant is per site, and is to be multiplied by both coverages. The adsorbate's atoms vibrate harmonically on a rigid slab, with imaginary modes and those under 50 cm⁻¹ raised to that, which understates the entropy of what is loosely bound. They leave out the layer's own vibrations and the entropy of its arrangements.", "°C": [200, 300, 400], "forward": {"rev-vdW-DF2_zero_point_change_to_the_top_eV": -0.16, "rev-vdW-DF2_prefactor_over_the_top_at_300_°C_per_s": "1.6e+12", "log10_rate_constant_per_s": {"rev-vdW-DF2": [6.7, 7.7, 8.4], "r²SCAN+rVV10": [7.0, 8.0, 8.7], "optB88-vdW": [5.6, 6.8, 7.6], "RPBE": [4.6, 6.0, 7.0], "range": [2.4, 2.0, 1.7], "range_without_RPBE": [1.4, 1.2, 1.1]}}, "backward": {"rev-vdW-DF2_zero_point_change_to_the_top_eV": -0.02, "rev-vdW-DF2_prefactor_over_the_top_at_300_°C_per_s": "2.0e+13", "log10_rate_constant_per_s": {"rev-vdW-DF2": [5.1, 6.6, 7.6], "r²SCAN+rVV10": [4.4, 6.0, 7.2], "optB88-vdW": [5.0, 6.5, 7.5], "RPBE": [5.6, 7.0, 8.0], "range": [1.2, 1.0, 0.8], "range_without_RPBE": [0.7, 0.6, 0.4]}}, "from_the_gas": {"about": "Of an ideal gas that is trapped at every collision, and then either leaves or takes this step, on 15 sites a nm². It assumes a free way to where the path begins, which may be a ready hole in the layer, so the real chance may be orders of magnitude lower.", "collisions_per_site_and_s_at_10_Pa": [14000.0, 13000.0, 12000.0], "log10_chance_per_collision_if_the_way_in_is_free": {"rev-vdW-DF2": [-2.0, -2.3, -2.4], "r²SCAN+rVV10": [-0.2, -0.6, -1.0], "optB88-vdW": [-2.3, -2.5, -2.6], "RPBE": [-12.2, -10.6, -9.5], "range": [12.0, 10.0, 8.5], "range_without_RPBE": [2.1, 1.9, 1.6]}}}, "in_rev-vdW-DF2": {"apart": {"CH3OH*": "O to 1 Rh", "CH2OH*": "C to 1 Rh; O to 1 Rh", "H*": "H to 3 Rh"}, "along_the_path": {"before": {"eV_against_the_top_on_the_structures_mesh": -0.63, "parting_C1–H2_Å": 1.1, "bonded": "O to 1 Rh"}, "top": {"eV_against_the_top_on_the_structures_mesh": 0.0, "parting_C1–H2_Å": 1.49, "bonded": "C to 1 Rh; H to 1 Rh; O to 1 Rh"}, "after": {"eV_against_the_top_on_the_structures_mesh": -0.67, "parting_C1–H2_Å": 2.46, "bonded": "C to 1 Rh; H to 3 Rh; O to 1 Rh"}}, "at_the_top": {"bonds_to_the_slab_Å": {"C1–Rh(s)": [2.24], "H2–Rh(s)": [1.65], "O5–Rh(s)": [2.34]}, "own_bonds_Å": {"C1–H3": 1.1, "C1–H4": 1.1, "C1–O5": 1.43, "O5–H6": 0.98}, "bader_charge_e": 0.07, "bader_charges_e": {"C1": 0.34, "H2": 0.02, "H3": 0.07, "H4": 0.09, "O5": -1.03, "H6": 0.59}, "work_function_eV": {"the_layer_alone": 5.61, "with_it": 5.14}, "wavenumbers_cm-1": "911i 107 126 138 219 358 497 537 754 939 1075 1178 1313 1395 1815 2950 3026 3542", "to_the_nearest_spectators_Å": ["H6–F(l) 2.25", "H6–F(l) 2.51", "H4–F(l) 2.99"], "structure_Å": "C1 0.00 0.00 2.11; H2 -0.53 -1.08 1.24; H3 -0.29 -0.68 2.93; H4 1.04 0.31 2.24; O5 -0.82 1.17 2.12; H6 -1.74 0.92 2.38; Rh(s) 0.31 -0.50 -0.05; Rh(s) -1.03 1.80 -0.13; F(l) -3.67 -0.13 2.89; F(l) -2.96 3.03 2.96; F(l) 2.23 2.97 2.90"}}, "doubts": ["The barrier to getting through the layer from the gas has no estimate here, and may be what limits this step."], "run_times": ["a search for a fragment's layers with the learned potential PET-MAD (96 atoms): 1,648 s on 16 vCPUs (AMD EPYC).", "anneals by molecular dynamics, and relaxations with a learned potential, and not DFT (76 atoms): 96 s on one shared H100.", "relaxations with a learned potential, and not DFT (76 atoms): 1 s on one shared H100.", "rev-vdW-DF2 relaxation of a slab in our DFT code, 5 runs (76 atoms): 60 to 149 s each on 16 vCPUs (AMD EPYC).", "rev-vdW-DF2 single point on a slab in our DFT code, with a search for lower electronic states, 4 runs (76 to 82 atoms): 34 to 346 s each on 16 vCPUs (AMD EPYC).", "a search for a fragment's poses with the learned potential PET-MAD (70 atoms): 238 s on 16 vCPUs (AMD EPYC).", "a search for a step's saddles with the learned potential PET-MAD, 2 runs (70 to 82 atoms): 791 to 1,145 s each on 16 vCPUs (AMD EPYC, Intel Xeon).", "a search for a fragment's poses among spectators with the learned potential PET-MAD (82 atoms): 515 s on 16 vCPUs (AMD EPYC).", "rev-vdW-DF2 search for a saddle and its ends in our DFT code, with the learned potential PET-MAD choosing the steps (82 atoms): 936 s on 16 vCPUs (AMD EPYC).", "r²SCAN+rVV10 single point on a slab in our DFT code, with a search for lower electronic states, 2 runs (76 to 82 atoms): 186 to 227 s each on 16 vCPUs (AMD EPYC).", "optB88-vdW single point on a slab in our DFT code, with a search for lower electronic states, 2 runs (76 to 82 atoms): 73 to 82 s each on 16 vCPUs (AMD EPYC).", "RPBE single point on a slab in our DFT code, with a search for lower electronic states, 2 runs (76 to 82 atoms): 60 to 81 s each on 16 vCPUs (AMD EPYC, Intel Xeon).", "rev-vdW-DF2 force constants of an adsorbate by finite differences in our DFT code (82 atoms): 664 s on 16 vCPUs (AMD EPYC)."]}